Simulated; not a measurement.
{"formula": "Sc2IrGa3", "space_group": "P6_3/mmc", "property": "orbital make-up of the electronic states", "method": {"name": "r²SCAN, with Löwdin's projections of the states", "program": "our DFT code", "known_error": "In our tests on 61 crystals, our DFT code and VASP agreed within 0.05 eV on a centre and 1 point on a share nine times in ten, but another choice of orbitals often changes a share by 10 to 60% of itself, and typically moves a centre by 0.1 eV, or by 0.3 for an early metal's d and 0.7 for a metal's p."}, "notes": ["Our DFT code projects the states on free atoms' orbitals, made orthogonal by Löwdin's method, and our own script averages over energy, so counts and shares are approximate.", "A shell's centre is the mean energy of the middle 80% of its filled states, over all its element's atoms, and its marks are the means around their 10% and 90% points. Its count includes its share of the bonds, so a formally empty shell has one too.", "Energies are from the Fermi level, and states are counted down to −12 eV, or −17 for Sc 3d, Ga 4s and Ga 4p. A shell may have gaps between its marks, so its centre is a mean and needn't be a level. Weight in a distant band can pull a mark far out, and the centre too.", "Densities of states are of both spins, and are converged to about 5%, except beside narrow peaks and in dips. Those at the Fermi level are averaged over about 0.1 eV, so beside a steep edge they take in its tail.", "The rest of the states lies in shells that aren't named, such as most elements' outer s, or in no orbital, as between the atoms. Most metals' empty p shells aren't projected on, so their neighbours' counts and shares take in part of that weight.", "The d shell of Sc is wide enough to take in part of the neighbours' states, so its weight in the filled states and at the Fermi level can be too high.", "These states are calculated without spin–orbit coupling, which would split Ir 5d."], "caution": "The crystal's structure or ground state is in some doubt; see the notes after the results.", "values": {"filled_shells": {"Sc 3d": {"electrons_per_atom": 1.8, "centre_eV": -2.06, "lower_mark_eV": -5.7, "upper_mark_eV": -0.2}, "Ir 5d": {"electrons_per_atom": 8.0, "centre_eV": -3.2, "lower_mark_eV": -5.0, "upper_mark_eV": -1.6}, "Ga 4s": {"electrons_per_atom": 1.0, "centre_eV": -7.37, "lower_mark_eV": -10.4, "upper_mark_eV": -2.9}, "Ga 4p": {"electrons_per_atom": 2.5, "centre_eV": -3.78, "lower_mark_eV": -8.4, "upper_mark_eV": -0.9}}, "states_at_the_fermi_level_per_eV_per_atom": 0.16, "mean_states_per_eV_per_atom_in_ranges_from_the_fermi_level": {"−1.5 to 0 eV": 0.46, "−0.3 to 0 eV": 0.42, "0 to 0.3 eV": 0.11, "0 to 1.5 eV": 0.63}, "shares_at_the_fermi_level_percent": {"Sc 3d": 66, "Ga 4p": 15, "Ir 5d": 4, "Ga 4s": 2, "the rest": 12}, "states_at_the_fermi_level_per_eV_per_atom_of_its_element": {"Sc 3d": 0.31, "Ir 5d": 0.041, "Ga 4s": 0.007, "Ga 4p": 0.046}}, "structure": {"cell": {"a": 5.236, "c": 8.379}, "sites": [["Sc", "4f", "1/3", "2/3", 0.0534], ["Ir", "2a", 0, 0, 0], ["Ga", "6h", 0.831, 0.662, 0.25]], "relaxed_in": "r²SCAN", "starting_structure": "a calculated one from the Open Quantum Materials Database"}, "ground_state": {"method": "r²SCAN", "program": "our DFT code", "energy_above_hull_meV_per_atom": 24, "magnetic_order": "none"}, "notes_on_the_results": {"notes": ["Within 1.5 eV of the Fermi level the density of states, per eV and atom and averaged over about 0.1 eV, is highest (1.55) at +0.60 eV. It stays above half of that from +0.43 to +0.83 eV. Within 1.5 eV of the Fermi level it is lowest (0.096) at +0.15 eV.", "The remaining notes are on the crystal's structure and ground state.", "The ground state's bands, in r²SCAN, touch or overlap only slightly, and that functional can close a real gap.", "Spin–orbit coupling takes the ground state's density of states at the Fermi level from 0.16 to 0.19 per eV per atom."]}, "run_times": {"this_property": ["Our DFT code, r²SCAN single point with density of states (12 atoms, 320 k-points, 1,800-point k-mesh for the density of states): 18 s on 16 vCPUs (AMD EPYC)."]}}